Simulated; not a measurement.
{"material": "ZrO2 with Ce on 6.25% of the cation sites, with the dopants filling adjacent cation planes in turn, normal to the polar phase's c axis, stress-free", "series": ["ZrO2 with 2 Ce on cation sites, in a cell of 32 formula units, stress-free: the dopants' arrangement changes", "ZrO2 with 2 X on cation sites, in a cell of 32 formula units, with the dopants filling adjacent cation planes in turn, normal to the polar phase's c axis, stress-free: the element X changes", "ZrO2 with n Ce on cation sites, in a cell of 32 formula units, with the dopants filling adjacent cation planes in turn, normal to the polar phase's c axis, stress-free: the number n changes"], "method": "Plane-wave PAW DFT in our DFT code, with static nuclei, in a neutral periodic cell of 32 formula units, Zr30Ce2O64. Structures were searched with the learned potential PET-MAD, which also proposed the steps, and relaxed on r²SCAN+rVV10's forces at the k-point (¼, ¼, ¼). Values in r²SCAN, PBEsol and LDA are each relaxed again in that functional, on its own lattice, and HSE06's are single points on the r²SCAN+rVV10 structures. Energies, gaps and charges are taken on four k-points that include Γ, after a search for lower electronic states, which also tries spin in the main method, and in the others if the gap is narrow. A gap is between the last filled and the first empty level there, a defect's included. The smooth cutoff is centred at 570 eV, or 510 eV in HSE06. The cell's edges are free and its angles held, but for the monoclinic phase's own. The polar phase's long axis is a, its polar and spacer layers alternate along b, and its polar axis is c. Space groups are those of the pure oxides. Each phase was tested for a plateau by relaxing its atoms further, towards 0.001 eV/Å, and then its cell if they moved, and any fall of over 0.5 meV per formula unit was kept. VASP 6.6.1 repeated the r²SCAN+rVV10 points at (¼, ¼, ¼) and 600 eV. Coordinations are Hoppe's effective ones, with their weighted bond lengths. The search for the tetragonal phase leans against forms in which Hf and Zr lose their eighth bond, and of two searches for a sevenfold phase, one that keeps it whole is preferred to one that half collapses. Two cells' levels are lined up by the mean electrostatic potential at their O atoms. There is no vibrational, surface or interface energy.", "known_errors": ["The checks against measurements give mean differences, for r²SCAN+rVV10 unless another method is named. Our marks were set beforehand. A value's is in brackets, and changes between compositions or stresses have to be within 50% of their size, with 80% going the right way.", "The polar phase's lattice constants, against measured ones of HfO2 with Ce, Y or Zr and of ZrO2: 0.6% off on 16 values (mark 1%). This met our marks.", "The HSE06 gap, against a film of Hf0.5Zr0.5O2: 6% too high on 1 value (mark 10%). This met our marks.", "The tetragonal phase's energy over the monoclinic's at 0 K, against the heats of that change in hot HfO2 and ZrO2: 28% too high on 2 values (mark 30%); the change is 98% off. This missed our marks.", "Whether the dopants with which one lab found a high remanent polarisation (Y, La, Sr, Ba, Nd, Sm and Er) favour polar over monoclinic HfO2, at 6.25%, more than those with a low one (Al, Ga, In, Mg, Co and Ni): 42 of 42 pairs go the right way. This met our marks. The order within either group wasn't tested.", "Which way HfO2's phases move with more Y, Sr, Ba, Mg or Ce, against experiment: 5 of 6 go the right way. This met our marks. The wrong one is Mg's.", "Other dopants weren't checked, nor the effects of vacancies or strain.", "VASP's r²SCAN+rVV10 differs by 6% on 23 energies (of 36 meV per formula unit on average).", "In undoped crystals, on 33 energies (of 47 meV per formula unit on average), the differences from the RPA are 6% for r²SCAN+rVV10, 33% for r²SCAN, 13% for PBEsol, 35% for LDA and 50% for HSE06.", "A doped cell's stress-free phases are searched twice, the second time harder. So a lower form may remain.", "Another quasi-random arrangement of the dopants changed 84 energies between phases by 24% on average, and 28 meV per formula unit at most."], "energy_over_the_polar_phase_meV_per_formula_unit": {"monoclinic (P2₁/c)": {"r²SCAN+rVV10": -19.1, "r²SCAN": -35.4, "PBEsol": -37.8, "LDA": -23.4, "HSE06": -47.8, "r²SCAN+rVV10 in VASP": -19.9, "methods_agree_on_the_sign": "yes"}, "antipolar orthorhombic (Pbca)": {"r²SCAN+rVV10": -11.1, "r²SCAN": -7.1, "PBEsol": -8.5, "LDA": -10.4, "HSE06": -4.4, "r²SCAN+rVV10 in VASP": -11.0, "methods_agree_on_the_sign": "yes"}, "tetragonal (P4₂/nmc)": {"r²SCAN+rVV10": 13.8, "r²SCAN": 18.5, "PBEsol": 12.0, "LDA": -5.7, "HSE06": 20.1, "r²SCAN+rVV10 in VASP": 13.6, "methods_agree_on_the_sign": "no"}}, "lowest_of_these": {"r²SCAN+rVV10": "monoclinic", "r²SCAN": "monoclinic", "PBEsol": "monoclinic", "LDA": "monoclinic", "HSE06": "monoclinic", "r²SCAN+rVV10 in VASP": "monoclinic"}, "changes": {"from": "ZrO2 with Ce on 6.25% of the cation sites, stress-free", "the polar phase's own energy, in meV per formula unit": {"r²SCAN+rVV10": 1.4, "r²SCAN": 1.4, "PBEsol": 1.2, "LDA": 1.3, "HSE06": 1.3, "methods_agree_on_the_sign": "too close to tell"}, "the monoclinic (P2₁/c) phase's energy over the polar phase's, in meV per formula unit": {"r²SCAN+rVV10": 1.2, "r²SCAN": 1.4, "PBEsol": 1.6, "LDA": 1.7, "HSE06": 1.7, "methods_agree_on_the_sign": "too close to tell"}, "the antipolar orthorhombic (Pbca) phase's energy over the polar phase's, in meV per formula unit": {"r²SCAN+rVV10": -1.4, "r²SCAN": -1.3, "PBEsol": -1.3, "LDA": -1.3, "HSE06": -1.1, "methods_agree_on_the_sign": "too close to tell"}, "the tetragonal (P4₂/nmc) phase's energy over the polar phase's, in meV per formula unit": {"r²SCAN+rVV10": -2.6, "r²SCAN": -2.6, "PBEsol": -2.2, "LDA": -1.8, "HSE06": -2.4, "methods_agree_on_the_sign": "too close to tell"}, "the polar phase's gap, in eV": {"r²SCAN+rVV10": 0.01, "r²SCAN": 0.02, "PBEsol": 0.01, "LDA": 0.02, "HSE06": 0.0, "methods_agree_on_the_sign": "too close to tell"}, "the polar phase's last filled and first empty levels, in eV": {"HSE06": [0.01, 0.01]}}, "phases": {"polar orthorhombic (Pca2₁)": {"search": "PET-MAD relaxed 51 starts, of which 51 kept this phase, and r²SCAN+rVV10 refined 2.", "r²SCAN+rVV10": {"a_b_c_A": [5.29, 5.089, 5.109], "volume_per_cation_site_A3": 34.38, "by_element": {"Ce": {"coordination": 6.7, "bond_A": 2.262, "bader_charge_e": 2.41}, "Zr": {"coordination": 6.7, "bond_A": 2.149, "bader_charge_e": 2.69}, "O": {"coordination": 3.4, "bond_A": 2.153, "bader_charge_e": -1.34}}, "mean_anion_shifts_from_fluorite_A": {"tetragonal_along_a": 0.353, "polar_along_c": 0.278, "antipolar_along_c": 0.274}, "rms_shift_from_the_pure_phase_A": 0.06}, "r²SCAN": {"a_b_c_A": [5.305, 5.1, 5.124]}, "PBEsol": {"a_b_c_A": [5.274, 5.079, 5.097]}, "LDA": {"a_b_c_A": [5.229, 5.045, 5.058]}, "gap_eV": {"r²SCAN+rVV10": 2.39, "r²SCAN": 2.35, "PBEsol": 2.11, "LDA": 2.17, "HSE06": 3.99}}, "monoclinic (P2₁/c)": {"search": "PET-MAD relaxed 51 starts, of which 51 kept this phase, and r²SCAN+rVV10 refined 2.", "r²SCAN+rVV10": {"a_b_c_A": [5.31, 5.152, 5.256], "angles_deg": [90.0, 90.0, 99.0], "volume_per_cation_site_A3": 35.5, "by_element": {"Ce": {"coordination": 6.8, "bond_A": 2.253, "bader_charge_e": 2.4}, "Zr": {"coordination": 6.7, "bond_A": 2.146, "bader_charge_e": 2.68}, "O": {"coordination": 3.4, "bond_A": 2.151, "bader_charge_e": -1.33}}}, "r²SCAN": {"a_b_c_A": [5.362, 5.182, 5.243], "angles_deg": [90.0, 90.0, 99.3]}, "PBEsol": {"a_b_c_A": [5.324, 5.156, 5.229], "angles_deg": [90.0, 90.0, 99.5]}, "LDA": {"a_b_c_A": [5.263, 5.112, 5.203], "angles_deg": [90.0, 90.0, 99.4]}, "gap_eV": {"r²SCAN+rVV10": 2.46, "r²SCAN": 2.41, "PBEsol": 2.17, "LDA": 2.24, "HSE06": 4.0}, "last_filled_and_first_empty_levels'_shifts_from_the_polar_phase_eV": {"HSE06": [-0.03, -0.03]}}, "antipolar orthorhombic (Pbca)": {"search": "PET-MAD relaxed 51 starts, of which 51 kept this phase, and r²SCAN+rVV10 refined 2.", "r²SCAN+rVV10": {"a_b_c_A": [5.278, 5.063, 5.107], "volume_per_cation_site_A3": 34.12, "by_element": {"Ce": {"coordination": 6.8, "bond_A": 2.263, "bader_charge_e": 2.41}, "Zr": {"coordination": 6.8, "bond_A": 2.152, "bader_charge_e": 2.69}, "O": {"coordination": 3.4, "bond_A": 2.155, "bader_charge_e": -1.34}}}, "r²SCAN": {"a_b_c_A": [5.287, 5.076, 5.122]}, "PBEsol": {"a_b_c_A": [5.265, 5.053, 5.095]}, "LDA": {"a_b_c_A": [5.227, 5.018, 5.055]}, "gap_eV": {"r²SCAN+rVV10": 2.5, "r²SCAN": 2.45, "PBEsol": 2.23, "LDA": 2.29, "HSE06": 4.1}, "last_filled_and_first_empty_levels'_shifts_from_the_polar_phase_eV": {"HSE06": [-0.12, -0.02]}}, "tetragonal (P4₂/nmc)": {"search": "PET-MAD relaxed 51 starts, of which 51 kept this phase, and r²SCAN+rVV10 refined 2.", "r²SCAN+rVV10": {"a_b_c_A": [5.217, 5.105, 5.104], "volume_per_cation_site_A3": 33.99, "by_element": {"Ce": {"coordination": 7.7, "bond_A": 2.296, "bader_charge_e": 2.42}, "Zr": {"coordination": 6.7, "bond_A": 2.158, "bader_charge_e": 2.7}, "O": {"coordination": 3.4, "bond_A": 2.166, "bader_charge_e": -1.34}}, "rms_shift_from_the_pure_phase_A": 0.06, "share_of_Hf_and_Zr_with_eight_bonds_of_those_that_vacancies_allow": 1}, "r²SCAN": {"a_b_c_A": [5.245, 5.116, 5.115]}, "PBEsol": {"a_b_c_A": [5.192, 5.092, 5.09]}, "LDA": {"a_b_c_A": [5.125, 5.055, 5.053]}, "gap_eV": {"r²SCAN+rVV10": 2.69, "r²SCAN": 2.63, "PBEsol": 2.39, "LDA": 2.48, "HSE06": 4.2}, "last_filled_and_first_empty_levels'_shifts_from_the_polar_phase_eV": {"HSE06": [-0.2, 0.01]}}, "non-polar orthorhombic (Pbcn)": {"search": "PET-MAD relaxed 51 starts, of which 50 kept this phase, and r²SCAN+rVV10 refined 2.", "not_found": "In r²SCAN+rVV10 it relaxed to a structure nearer to the tetragonal phase. It ended 0.06 Å rms from the pure tetragonal phase, with 0 atoms over 0.7 Å from its sites, and 3% of the way to the polar phase. That end lies at +13.8 meV per formula unit from the polar phase."}}, "r²SCAN+rVV10_structure_of_the_polar_phase": {"cell_A": [[10.58, 0.0, 0.0], [0.0, 10.178, 0.0], [0.0, 0.0, 10.218]], "fractional_positions": {"Ce": "0.0131 0.0039 0.0046; 0.7578 0.7452 0.0028", "Zr": "0.0168 0.0078 0.5005; 0.9860 0.2450 0.2525; 0.9852 0.2425 0.7509; 0.0153 0.5090 0.9985; 0.0164 0.5081 0.5003; 0.9869 0.7383 0.2545; 0.9856 0.7378 0.7445; 0.2387 0.0081 0.2535; 0.2356 0.0089 0.7475; 0.2652 0.2416 0.9987; 0.2649 0.2423 0.5003; 0.2352 0.5079 0.2492; 0.2347 0.5083 0.7507; 0.2680 0.7399 0.9996; 0.2672 0.7417 0.5003; 0.5143 0.0113 0.9972; 0.5155 0.0082 0.4995; 0.4839 0.2418 0.2500; 0.4841 0.2418 0.7480; 0.5125 0.5045 0.0000; 0.5152 0.5084 0.5003; 0.4846 0.7406 0.2496; 0.4845 0.7419 0.7484; 0.7339 0.0127 0.2511; 0.7347 0.0114 0.7447; 0.7633 0.2444 0.9999; 0.7667 0.2418 0.5003; 0.7344 0.5053 0.2532; 0.7345 0.5072 0.7487; 0.7650 0.7423 0.5002", "O": "0.1381 0.1463 0.1302; 0.1161 0.1434 0.3767; 0.1346 0.1436 0.6246; 0.1225 0.1496 0.8719; 0.0673 0.4107 0.1810; 0.1829 0.4084 0.4288; 0.0663 0.4102 0.6798; 0.1836 0.4108 0.9310; 0.1354 0.6443 0.1255; 0.1176 0.6427 0.3770; 0.1360 0.6425 0.6246; 0.1165 0.6437 0.8744; 0.0774 0.9051 0.1932; 0.1874 0.9112 0.4355; 0.0676 0.9097 0.6811; 0.1907 0.9061 0.9253; 0.3855 0.1062 0.1263; 0.3667 0.1077 0.3772; 0.3848 0.1066 0.6252; 0.3666 0.1050 0.8752; 0.3178 0.3418 0.1785; 0.4329 0.3415 0.4293; 0.3158 0.3410 0.6793; 0.4314 0.3400 0.9275; 0.3837 0.6054 0.1254; 0.3660 0.6067 0.3752; 0.3852 0.6063 0.6253; 0.3642 0.6062 0.8753; 0.3226 0.8424 0.1779; 0.4341 0.8420 0.4265; 0.3187 0.8406 0.6782; 0.4384 0.8386 0.9290; 0.6326 0.1425 0.1242; 0.6157 0.1434 0.3744; 0.6344 0.1442 0.6228; 0.6129 0.1489 0.8737; 0.5675 0.4044 0.1782; 0.6830 0.4085 0.4304; 0.5667 0.4079 0.6779; 0.6831 0.4106 0.9303; 0.6282 0.6345 0.1316; 0.6154 0.6437 0.3776; 0.6352 0.6433 0.6256; 0.6086 0.6355 0.8715; 0.5777 0.9005 0.1700; 0.6836 0.9096 0.4273; 0.5672 0.9090 0.6758; 0.6822 0.9221 0.9212; 0.8794 0.1152 0.1309; 0.8664 0.1067 0.3775; 0.8862 0.1075 0.6248; 0.8595 0.1141 0.8710; 0.8170 0.3431 0.1812; 0.9331 0.3419 0.4299; 0.8173 0.3408 0.6787; 0.9352 0.3384 0.9330; 0.8858 0.6051 0.1289; 0.8656 0.6070 0.3757; 0.8839 0.6059 0.6222; 0.8709 0.5963 0.8700; 0.8327 0.8529 0.1825; 0.9362 0.8379 0.4349; 0.8162 0.8407 0.6789; 0.9347 0.8331 0.9183"}}, "run_times": ["one phase's search with PET-MAD, and its r²SCAN+rVV10 relaxations in our DFT code, 10 runs (96 atoms): 131 to 491 s each on 8 vCPUs (AMD EPYC, Intel Xeon).", "tighter r²SCAN+rVV10 relaxations of the phases in our DFT code, 4 runs (96 atoms): 58 to 119 s each on 8 vCPUs (AMD EPYC, Intel Xeon).", "r²SCAN+rVV10 single points in our DFT code, with a search for lower electronic states and Bader charges (96 atoms): 1,486 s on 8 vCPUs (Intel Xeon).", "the phases, bands and saddle relaxed again in r²SCAN, in our DFT code, with steps from PET-MAD (96 atoms): 1,708 s on 8 vCPUs (Intel Xeon).", "tighter r²SCAN relaxations of the phases in our DFT code (96 atoms): 543 s on 8 vCPUs (Intel Xeon).", "r²SCAN single points in our DFT code, with a search for lower electronic states (96 atoms): 1,904 s on 8 vCPUs (Intel Xeon).", "the phases, bands and saddle relaxed again in PBEsol, in our DFT code, with steps from PET-MAD (96 atoms): 3,229 s on 8 vCPUs (Intel Xeon).", "tighter PBEsol relaxations of the phases in our DFT code (96 atoms): 243 s on 8 vCPUs (Intel Xeon).", "PBEsol single points in our DFT code, with a search for lower electronic states (96 atoms): 976 s on 8 vCPUs (Intel Xeon).", "the phases, bands and saddle relaxed again in LDA, in our DFT code, with steps from PET-MAD (96 atoms): 2,585 s on 8 vCPUs (Intel Xeon).", "tighter LDA relaxations of the phases in our DFT code (96 atoms): 210 s on 8 vCPUs (Intel Xeon).", "LDA single points in our DFT code, with a search for lower electronic states (96 atoms): 969 s on 8 vCPUs (Intel Xeon).", "HSE06 single points in our DFT code, with a search for lower electronic states (96 atoms): 2,893 s on 16 vCPUs (AMD EPYC)."]}